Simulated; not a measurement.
{"formula": "La3ScNi8", "space_group": "R3m", "property": "orbital make-up of the electronic states", "method": {"name": "r²SCAN, with Löwdin's projections of the states", "program": "our DFT code", "known_error": "In our tests on 61 crystals, our DFT code and VASP agreed within 0.05 eV on a centre and 1 point on a share nine times in ten, but another choice of orbitals often changes a share by 10 to 60% of itself, and typically moves a centre by 0.1 eV, or by 0.3 for an early metal's d and 0.7 for a metal's p."}, "notes": ["Our DFT code projects the states on free atoms' orbitals, made orthogonal by Löwdin's method, and our own script averages over energy, so counts and shares are approximate.", "A shell's centre is the mean energy of the middle 80% of its filled states, over all its element's atoms, and its marks are the means around their 10% and 90% points. Its count includes its share of the bonds, so a formally empty shell has one too.", "Energies are from the Fermi level, and states are counted down to −12 eV, or −17 for La 5d and Sc 3d. A shell may have gaps between its marks, so its centre is a mean and needn't be a level. Weight in a distant band can pull a mark far out, and the centre too.", "Densities of states are of both spins, and are converged to about 5%, except beside narrow peaks and in dips. Those at the Fermi level are averaged over about 0.1 eV, so beside a steep edge they take in its tail.", "The rest of the states lies in shells that aren't named, such as most elements' outer s, or in no orbital, as between the atoms. Most metals' empty p shells aren't projected on, so their neighbours' counts and shares take in part of that weight.", "The d shells of La and Sc are wide enough to take in part of the neighbours' states, so their weight in the filled states and at the Fermi level can be too high.", "The f shell of La is empty in the free atom, so its count is mixed in from other states, and its weight in the filled states and at the Fermi level depends much on the projection."], "structure": {"cell": {"a": 5.082, "c": 25.049}, "sites": [["La", "3a", 0, 0, 0], ["La", "3a", 0, 0, 0.126], ["La", "3a", 0, 0, 0.5055], ["Sc", "3a", 0, 0, 0.6285], ["Ni", "3a", 0, 0, 0.3139], ["Ni", "3a", 0, 0, 0.8148], ["Ni", "9b", 0.1665, 0.8335, 0.9012], ["Ni", "9b", 0.1689, 0.8311, 0.395]], "relaxed_in": "r²SCAN", "starting_structure": "a calculated one from the Alexandria database"}, "values": {"filled_shells": {"La 5d": {"electrons_per_atom": 2.7, "centre_eV": -2.84, "lower_mark_eV": -4.8, "upper_mark_eV": -0.8}, "La 4f": {"electrons_per_atom": 0.3, "centre_eV": -1.93, "lower_mark_eV": -3.4, "upper_mark_eV": -0.5}, "Sc 3d": {"electrons_per_atom": 1.8, "centre_eV": -2.38, "lower_mark_eV": -4.9, "upper_mark_eV": -0.5}, "Ni 3d": {"electrons_per_atom": 8.8, "centre_eV": -1.96, "lower_mark_eV": -3.1, "upper_mark_eV": -0.9}}, "states_at_the_fermi_level_per_eV_per_atom": 0.51, "mean_states_per_eV_per_atom_in_ranges_from_the_fermi_level": {"−1.5 to 0 eV": 1.58, "−0.3 to 0 eV": 0.63, "0 to 0.3 eV": 0.41, "0 to 1.5 eV": 0.88}, "shares_at_the_fermi_level_percent": {"Ni 3d": 48, "La 5d": 17, "Sc 3d": 8, "La 4f": 3, "the rest": 24}, "states_at_the_fermi_level_per_eV_per_atom_of_its_element": {"La 5d": 0.35, "La 4f": 0.053, "Sc 3d": 0.51, "Ni 3d": 0.36}}, "ground_state": {"method": "r²SCAN", "program": "our DFT code", "energy_above_hull_meV_per_atom": 41, "magnetic_order": "none"}, "notes_on_the_results": {"notes": ["Within 1.5 eV of the Fermi level the density of states, per eV and atom and averaged over about 0.1 eV, is highest (4.05) at −1.30 eV. It stays above half of that from −2.78 to −0.98 eV, which reaches beyond those 1.5 eV. Within 1.5 eV of the Fermi level it is lowest (0.40) at +0.15 eV."]}, "run_times": {"this_property": ["Our DFT code, r²SCAN single point with density of states (12 atoms, 8×8×8 k-mesh, 15×15×15 k-mesh for the density of states): 2.9 min on 16 vCPUs (Intel Xeon)."]}}